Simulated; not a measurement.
{"series": "Planar faults in zinc-blende ZnSe", "what_changes": "the fault or slip", "about": "These values are gathered from the members' own records, and the series may have further members that aren't given here. A pair of members is compared in the methods that have both. The methods disagree on it if two put it in opposite orders, each by more than any stated margin, and it's otherwise too close to tell if one is within that margin. Signs are counted likewise. A percentage is null where the mean size is within the margin. Agreement between methods doesn't show that they're right.", "quantities": [{"quantity": "the fault's energy, in mJ/m²", "methods_and_checks": [{"for": ["antiphase boundary on (1 1 0)", "antiphase boundary on (1 1 2)", "shifted antiphase boundary on (1 1 0)"], "about": "r²SCAN relaxed a member in the DFT code, with plane waves and PAW, and any other functional is a single point on that structure, scaled to its own volume but for HSE06 and TASK. Boundaries of this sort haven't been checked against measurements."}, {"for": ["coherent twin boundary on (1 1 1)", "extrinsic stacking fault on (1 1 1)", "inclusion of four hexagonally stacked layers on (1 1 1)", "intrinsic stacking fault on (1 1 1)", "twin lamella three spacings thick on (1 1 1)"], "about": "r²SCAN relaxed a member in the DFT code, with plane waves and PAW, and any other functional is a single point on that structure, scaled to its own volume but for HSE06 and TASK. Against measured intrinsic, I2 and single Shockley faults in 20 semiconductors, the median error was 10% (6 mJ/m²) in r²SCAN, 11% in HSE06, 18% in PBEsol and 29% in LDA. r²SCAN missed by a factor of 1.7 to 4.6 in ZnO, where it was low, and in GaN, InN, BeO, ZnS and ZnSe, where it was high. Other stackings' energies weren't checked."}], "members": [{"member": "antiphase boundary on (1 1 0)", "note": "This boundary is only metastable. ", "r2SCAN": 1940.0, "HSE06": 1985.0, "PBEsol": 1755.0, "LDA": 1817.0}, {"member": "antiphase boundary on (1 1 2)", "note": "The two unlike boundaries charge each other, so that in r²SCAN an electron's potential energy changes by about 0.1 eV from one to the other. So the energy depends on their spacing, and no band edges are given, as the cell's aren't a lone boundary's.", "r2SCAN": 1882.0, "HSE06": 1935.0, "PBEsol": 1785.0, "LDA": 1883.0}, {"member": "coherent twin boundary on (1 1 1)", "r2SCAN": 9.2, "HSE06": 6.4, "PBEsol": 9.5, "LDA": 11.0}, {"member": "extrinsic stacking fault on (1 1 1)", "r2SCAN": 18.6, "HSE06": 12.8, "PBEsol": 19.0, "LDA": 22.2}, {"member": "inclusion of four hexagonally stacked layers on (1 1 1)", "r2SCAN": 38.4, "HSE06": 26.9, "PBEsol": 39.8, "LDA": 46.7}, {"member": "intrinsic stacking fault on (1 1 1)", "r2SCAN": 19.0, "HSE06": 13.2, "PBEsol": 19.6, "LDA": 23.0}, {"member": "shifted antiphase boundary on (1 1 0)", "r2SCAN": 440.0, "HSE06": 427.0, "PBEsol": 438.0, "LDA": 496.0}, {"member": "twin lamella three spacings thick on (1 1 1)", "r2SCAN": 18.5, "HSE06": 12.7, "PBEsol": 18.9, "LDA": 22.0}], "agreement": {"margin": 2.0, "all methods": {"on_each_member's_sign": {"agree": 8, "disagree": 0}, "on_each_pair's_order": {"agree": 24, "disagree": 1, "too_close_to_tell": 3}}, "HSE06 against r2SCAN": {"on_each_member's_sign": {"agree": 8, "disagree": 0}, "on_each_pair's_order": {"agree": 25, "disagree": 0, "too_close_to_tell": 3}, "mean_difference": 6.66, "mean_absolute_difference_as_percent_of_the_mean_size": 3.3, "mean_absolute_difference_in_changes_between_members_as_percent_of_their_mean_size": 3.1}, "PBEsol against r2SCAN": {"on_each_member's_sign": {"agree": 8, "disagree": 0}, "on_each_pair's_order": {"agree": 24, "disagree": 1, "too_close_to_tell": 3}, "mean_difference": -35.1, "mean_absolute_difference_as_percent_of_the_mean_size": 6.6, "mean_absolute_difference_in_changes_between_members_as_percent_of_their_mean_size": 7.5}, "LDA against r2SCAN": {"on_each_member's_sign": {"agree": 8, "disagree": 0}, "on_each_pair's_order": {"agree": 24, "disagree": 1, "too_close_to_tell": 3}, "mean_difference": -5.6, "mean_absolute_difference_as_percent_of_the_mean_size": 4.6, "mean_absolute_difference_in_changes_between_members_as_percent_of_their_mean_size": 5.4}}}, {"quantity": "the narrowing of the gap in the repeated cell, in eV", "methods_and_checks": ["Repeating the fault confines an edge that it doesn't bind, which lessens a narrowing or makes it negative. A lone fault has no such part. r²SCAN relaxed a member in the DFT code, with plane waves and PAW, and any other functional is a single point on that structure, scaled to its own volume but for HSE06 and TASK. Against 12 measured falls of an exciton's energy at stacking faults, HSE06's narrowing had a median error of 23% (0.03 eV). It was within 15% for six of seven faults in 4H-SiC and 78% too large for the (4,1) fault, and 31 to 52% too small in GaN, ZnO and GaAs. Other boundaries' levels weren't checked. Cells half as long again moved five narrowings by 0.02 eV (14%) on average, and more than doubled 3C-SiC's, which is polar."], "members": [{"member": "antiphase boundary on (1 1 0)", "note": "This boundary is only metastable. ", "HSE06": 1.19, "r2SCAN": 1.064, "TASK": 1.686}, {"member": "coherent twin boundary on (1 1 1)", "HSE06": -0.003, "r2SCAN": -0.003, "TASK": -0.005}, {"member": "extrinsic stacking fault on (1 1 1)", "HSE06": -0.003, "r2SCAN": -0.004, "TASK": -0.006}, {"member": "inclusion of four hexagonally stacked layers on (1 1 1)", "HSE06": -0.002, "r2SCAN": -0.005, "TASK": -0.007}, {"member": "intrinsic stacking fault on (1 1 1)", "HSE06": -0.003, "r2SCAN": -0.004, "TASK": -0.006}, {"member": "shifted antiphase boundary on (1 1 0)", "HSE06": 0.064, "r2SCAN": 0.052, "TASK": 0.064}, {"member": "twin lamella three spacings thick on (1 1 1)", "HSE06": -0.003, "r2SCAN": -0.003, "TASK": -0.005}], "agreement": {"margin": 0.01, "all methods": {"on_each_member's_sign": {"agree": 2, "disagree": 0, "too_close_to_tell": 5}, "on_each_pair's_order": {"agree": 11, "disagree": 0, "too_close_to_tell": 10}}, "r2SCAN against HSE06": {"on_each_member's_sign": {"agree": 2, "disagree": 0, "too_close_to_tell": 5}, "on_each_pair's_order": {"agree": 11, "disagree": 0, "too_close_to_tell": 10}, "mean_difference": -0.0204, "mean_absolute_difference_as_percent_of_the_mean_size": 11.3, "mean_absolute_difference_in_changes_between_members_as_percent_of_their_mean_size": 10.9}, "TASK against HSE06": {"on_each_member's_sign": {"agree": 2, "disagree": 0, "too_close_to_tell": 5}, "on_each_pair's_order": {"agree": 11, "disagree": 0, "too_close_to_tell": 10}, "mean_difference": 0.0687, "mean_absolute_difference_as_percent_of_the_mean_size": 40.3, "mean_absolute_difference_in_changes_between_members_as_percent_of_their_mean_size": 40.7}}}]}